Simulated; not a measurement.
{"formula": "ScHfCoCu", "space_group": "F-43m", "property": "magnetic moments under pressure", "method": {"name": "r²SCAN, from cells of slightly less and more volume with the shape and atoms relaxed, at 0 K", "program": "dft", "known_error": "In our tests of r²SCAN on three strongly magnetic metals, the net moment's fall with pressure was within 12% of the measured one in two of them, but three times too small in YFe₂, and in 29 crystals whose d ln m/d ln V was 1 or more, another meta-GGA found no magnetic order in half, and typically differed by a factor of two in the rest."}, "notes": ["The values leave out spin–orbit coupling.", "The remaining notes are on the crystal's structure and ground state.", "r²SCAN puts the magnetic metals Cr, Fe and Co too low in energy beside many of their compounds, so one that has been made can seem unstable, most of all where that element is among its competing phases.", "r²SCAN can give a metal moments that are too large, or that the real one lacks, and can choose the wrong order."], "structure": {"cell": {"a": 6.378}, "sites": [["Sc", "4a", 0, 0, 0], ["Hf", "4b", 0.5, 0.5, 0.5], ["Co", "4c", 0.25, 0.25, 0.25], ["Cu", "4d", 0.75, 0.75, 0.75]], "relaxed_in": "r²SCAN", "starting_structure": "a calculated one from the Alexandria database"}, "values": {"log_moment_slope_with_log_volume": 1.82, "hydrostatic_bulk_modulus_GPa": 121}, "ground_state": {"method": "r²SCAN", "program": "dft", "energy_above_hull_meV_per_atom": 90, "magnetic_order": "ferromagnetic"}, "notes_on_the_results": {"notes": ["With 2% less and more volume (steps of 0.02 in ln V), and the shape and atoms relaxed, in the same magnetic order, the pressure changes by +2.53 and −2.32 GPa, which is a bulk modulus of 121 GPa.", "The integral of the spin density's size, which is 0.56 μB per atom, changes by −3.71% when squeezed and by +3.57% when stretched, so d ln m/d ln V is 1.82. The net moment changes by −0.007 and +0.007 μB per formula unit."]}, "run_times": {"this_property": ["r²SCAN relaxation in a fixed cell, 3 runs (4 atoms, 15×15×15 k-mesh, spin-polarised, 1 step): 10 to 21 s each on 16 vCPUs, summing to 42 s."]}}